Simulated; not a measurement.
{"formula": "Cu2GeF8", "space_group": "C2/m", "property": "altermagnetism and spin splitting", "method": {"name": "r²SCAN+U+rVV10 (U = 3 eV on Cu)", "program": "dft", "known_error": "Its classing of a given order agreed with a second analysis for all 137 antiferromagnets in our tests, so it is as sure as the calculated order and structure."}, "notes": ["The remaining notes are on the crystal's structure and ground state.", "In our tests on five chlorides and bromides, the gap in r²SCAN with a U was up to 1.5 eV too narrow. We have tested no fluoride, whose gap may be several eV too narrow.", "r²SCAN+U+rVV10 can choose the wrong magnetic order, or give one to a crystal that really has none."], "structure": {"cell": {"a": 7.84, "b": 7.089, "c": 4.697, "beta": 103.6}, "sites": [["Cu", "4i", 0.3218, 0, 0.528], ["Ge", "2a", 0, 0, 0], ["F", "4i", 0.1624, 0, 0.7821], ["F", "4i", 0.4439, 0, 0.2352], ["F", "8j", 0.1267, 0.1723, 0.2417]], "relaxed_in": "r²SCAN+U+rVV10 (U = 3 eV on Cu)", "starting_structure": "a calculated one from the Alexandria database"}, "values": {"is_altermagnet": false, "largest_spin_moment_within_a_sphere_μB": 0.79}, "ground_state": {"method": "r²SCAN+U+rVV10", "program": "dft", "energy_above_hull_meV_per_atom": 86, "magnetic_order": "antiferromagnetic"}, "notes_on_the_results": {"notes": ["In the calculated order, spins are parallel out to 3.71 Å, and opposed in all of the Cu–Cu pairs at 4.65 Å and in all at 4.70 Å. The real crystal's pattern can be another.", "It isn't an altermagnet, since a translation takes one spin's atoms to the other's, which makes the two spins' bands the same at every k-point. None of the orders that were searched is one."]}}